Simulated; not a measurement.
{"material": "amorphous As₂₀Ge₁₄Se₆₆", "nominal_atomic_percent": {"As": 20.0, "Ge": 14.0, "Se": 66.0}, "how_its_cells_were_made": "A learned potential (a NEP) cooled 6 melts of about 100 atoms (starting temperature 1200 K) at 0.7 K/ps, under 0.3 GPa, and another, PET-MAD, annealed them. VASP, in r²SCAN+rVV10 without spin, then relaxed each glass's atoms and volume at 0 K. The melts were cooled under a load, which was chosen to bring six trial glasses near their measured densities. So fast a quench leaves more disorder than a real glass has, and the composition may really crystallise or unmix.", "cell": "Number 6 of 6. One cell's values scatter about the glass's.", "atoms_in_the_cell": {"As": 20, "Ge": 14, "Se": 66}, "structure": {"method": "A learned potential's quench, last relaxed in r²SCAN+rVV10 by our DFT code.", "cubic_cell_side_angstrom": 14.607, "positions_angstrom": {"As": [[11.25, 11.2, 10.44], [13.66, 12.54, 3.63], [12.02, 0.35, 6.62], [12.19, 9.23, 7.82], [8.19, 12.48, 12.18], [4.92, 12.03, 14.02], [7.64, 13.42, 1.57], [0.47, 7.43, 7.91], [2.19, 13.22, 11.13], [10.59, 0.34, 12.43], [5.53, 9.77, 8.37], [2.45, 12.01, 3.19], [13.12, 10.15, 13.63], [7.2, 3.75, 10.38], [8.78, 4.4, 14.3], [0.06, 3.99, 14.32], [3.71, 1.11, 2.99], [12.56, 4.03, 12.96], [1.03, 6.59, 4.67], [10.99, 2.38, 3.76]], "Ge": [[8.83, 9.67, 2.7], [0.41, 5.75, 11.07], [9.9, 1.5, 9.22], [7.06, 6.75, 7.23], [4.36, 1.32, 10.78], [11.88, 4.78, 1.79], [10.22, 12.65, 4.31], [7.8, 6.88, 4.31], [2.18, 3.67, 4.08], [3.83, 11.78, 6.1], [6.82, 1.92, 1.53], [1.63, 2.29, 9.72], [6.25, 7.16, 10.63], [1.68, 10.48, 13.45]], "Se": [[2.35, 1.85, 11.94], [14.01, 5.7, 1.33], [6.93, 11.76, 8.26], [3.76, 2.31, 8.69], [0.1, 0.61, 8.96], [7.12, 10.98, 13.78], [12.99, 1.38, 4.69], [8.61, 6.99, 10.57], [2.24, 10.81, 11.17], [12.74, 6.04, 11.73], [0.16, 4.12, 9.34], [6.41, 1.95, 11.78], [10.26, 12.78, 13.44], [6.94, 2.8, 8.16], [1.47, 1.98, 2.57], [13.34, 2.25, 11.51], [14.53, 9.74, 7.54], [2.85, 5.81, 3.28], [9.77, 14.2, 6.01], [4.56, 2.47, 1.16], [6.91, 6.67, 2.14], [3.88, 10.36, 4.19], [11.36, 11.49, 8.03], [11.21, 2.44, 7.5], [0.31, 8.56, 13.73], [12.2, 9.22, 1.04], [6.6, 9.03, 2.13], [11.3, 4.82, 4.05], [9.95, 9.89, 0.62], [12.88, 0.6, 13.15], [3.29, 10.69, 8.12], [1.6, 13.42, 8.77], [5.25, 12.94, 1.6], [2.42, 7.22, 6.55], [8.63, 8.04, 8.46], [9.89, 8.03, 4.03], [8.92, 10.64, 10.81], [8.16, 11.5, 4.1], [4.57, 13.56, 10.77], [7.21, 0.46, 3.36], [12.57, 13.03, 1.5], [7.83, 0.59, 14.48], [8.07, 3.9, 1.97], [0.35, 4.35, 5.36], [8.02, 5.07, 5.83], [5.83, 12.99, 6.53], [1.53, 7.59, 10.09], [6.33, 8.26, 5.57], [11.05, 14.25, 10.13], [10.66, 14.07, 2.43], [7.78, 0.67, 8.55], [5.46, 9.39, 10.74], [4.05, 2.5, 4.95], [5.54, 6.06, 12.62], [0.03, 12.08, 14.05], [11.78, 2.44, 1.47], [5.33, 6.06, 8.7], [11.98, 8.9, 10.21], [3.58, 10.16, 0.24], [10.45, 6.02, 0.28], [11.95, 11.08, 4.55], [2.23, 13.3, 5.28], [9.56, 3.33, 10.7], [1.63, 5.26, 13.03], [7.61, 6.48, 13.67], [0.42, 10.66, 3.12]]}}, "density": {"method": "The volume that VASP's r²SCAN+rVV10 gave after the learned potential's quench.", "known_error": "It was about 4% under the measured density in 32 chalcogenide glasses and films.", "g_per_cm3": 4.12}, "thermal_conductivity": {"method": "Calculated by the harmonic theory of Allen and Feldman, in r²SCAN+rVV10 without spin, by our plane-wave PAW DFT code. That relaxed the cell's atoms again at its volume, to 0.003 eV/Å, and found its force constants by perturbation theory, at 300 eV and Γ. They were interpolated to 4×4×4 wavevectors, with the long-ranged forces of the Born charges. A mode's diffusivity sums its couplings to the others by the heat flux, and we gave that sum's delta function a Gaussian's standard deviation of 0.39 meV, which is four spacings of the lower half of the modes. The modes have Bose–Einstein statistics, and the structure is frozen at every temperature. Anharmonicity, the long free paths of sound waves, any electrons' heat and a film's interfaces are left out.", "known_error": "It usually reads low, and it failed its check on changes. For about 35 chalcogenide glasses and films at room temperature, it gave a median of about 0.75 of the measured value, and 0.6 to 1.15 for eight in ten. Most bulk selenides read about 0.7, as did Ge₂Sb₂Te₅, the best-measured film, while one laboratory's films and two Te-rich glasses mostly read high. It followed the changes among bulk Ge–Ga–Se glasses, but among like tellurides it did worse than assuming none. Other temperatures are unchecked, and many such glasses soften or crystallise below 600 K.", "at_300_k_w_per_m_k": 0.137, "along_x_y_and_z_at_300_k_w_per_m_k": [0.14, 0.132, 0.139], "by_temperature_w_per_m_k": {"100 K": 0.122, "150 K": 0.13, "200 K": 0.134, "250 K": 0.136, "300 K": 0.137, "400 K": 0.138, "500 K": 0.139, "600 K": 0.139}}, "dielectric_response": {"method": "Perturbation theory in r²SCAN+rVV10 by our DFT code, on one shifted k-point, with the ions' part from the harmonic modes at Γ. One soft mode can dominate that part in a cell.", "known_error": "These weren't checked against measurements, and defect levels in a quenched cell's gap can inflate them. In 99 chalcogenide cells the electronic constant was a median 6% above that of a method in VASP, and the static one 9%.", "electronic_dielectric_constant": 6.45, "static_dielectric_constant": 8.61, "mean_born_charges_e": {"As": 1.61, "Ge": 2.34, "Se": -0.98}}, "run_times": ["r²SCAN+rVV10 relaxation, perturbation theory with a field and Allen–Feldman sums in our DFT code (100 atoms): 1,085 s on 16 vCPUs (AMD EPYC)."]}